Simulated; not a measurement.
{"formula": "Ba2CaOsN4", "space_group": "Pmmn", "property": "electric field gradients and quadrupole couplings", "method": {"name": "r²SCAN", "program": "dft", "known_error": "These runs use's own PAW data, which differ from the ground state's."}, "notes": ["The gradients are for atoms at rest. Vzz is the tensor's principal value of largest size. A coupling is the size of eQVzz/h, for the isotope's tabulated quadrupole moment Q (Stone, IAEA, INDC(NDS)-0833, 2021). A site's number counts its element's sites in the structure's order.", "Spin–orbit coupling is left out, which can move the gradients at and beside Os. In our tests it moved some heavy elements' by next to nothing, and Bi's in Bi₂Se₃ by over half.", "We haven't compared a gradient at Os with measurement, so the known error doesn't cover it."], "caution": "Some of these results are doubtful; see the notes after them.", "values": {"sites": {"Ba": {"Vzz_1e21_V_per_m2": 6.65, "asymmetry": 0.84, "isotope": "137Ba", "quadrupole_coupling_size_MHz": 37.9, "highest_NQR_line_MHz": 21.1}, "Ca": {"Vzz_1e21_V_per_m2": 1.68, "asymmetry": 0.79, "isotope": "43Ca", "quadrupole_coupling_size_MHz": 1.66, "highest_NQR_line_MHz": 0.331}, "Os": {"Vzz_1e21_V_per_m2": -25.5, "asymmetry": 0.17, "Vzz_axis": "along c", "isotope": "189Os", "quadrupole_coupling_size_MHz": 531, "highest_NQR_line_MHz": 267}, "N1": {"Vzz_1e21_V_per_m2": 3.34, "asymmetry": 0.38, "isotope": "14N", "quadrupole_coupling_size_MHz": 1.65, "highest_NQR_line_MHz": 1.39}, "N2": {"Vzz_1e21_V_per_m2": -3.9, "asymmetry": 0.71, "isotope": "14N", "quadrupole_coupling_size_MHz": 1.93, "highest_NQR_line_MHz": 1.79}}}, "structure": {"origin_choice": 2, "cell": {"a": 6.028, "b": 7.776, "c": 6.492}, "sites": [["Ba", "4e", 0.25, 0.0117, 0.2234], ["Ca", "2a", 0.25, 0.25, 0.7676], ["Os", "2b", 0.25, 0.75, 0.7853], ["N", "4e", 0.25, 0.5501, 0.6501], ["N", "4f", 0.5297, 0.25, 0.9976]], "relaxed_in": "r²SCAN", "starting_structure": "a calculated one from the Alexandria database"}, "ground_state": {"method": "r²SCAN", "program": "dft", "energy_above_hull_meV_per_atom": 49, "magnetic_order": "none"}, "notes_on_the_results": {"notes": ["By Löwdin's projections in the DFT code, Os's d orbitals hold 6.09 electrons, and dxy + dx²−y² − (dxz + dyz)/2 − dz² is −0.16, with z along the axis of Vzz. These counts move charge from anions to cations, so they compare only between sites with like neighbours, and to about 0.03 electron. A positive imbalance makes Vzz more positive, but uneven p orbitals, which aren't counted, often outweigh it.", "Where the asymmetry is near 1, Vzz's sign and axis say little.", "The remaining notes are on the crystal's structure and ground state.", "In r²SCAN, a gap as narrow as this crystal's is often half the real one, or less."]}, "run_times": {"this_property": ["r²SCAN single point with electric field gradients (16 atoms, 144 k-points): 43 s on 4 vCPUs (Intel Xeon).", "r²SCAN single point (16 atoms, 144 k-points): 53 s on 4 vCPUs (Intel Xeon).", "Together these used 6.4 vCPU-minutes."]}}